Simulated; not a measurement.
{"formula": "CsBO2", "space_group": "R-3c", "property": "large polarons", "method": {"name": "r²SCAN, by Fröhlich's model and Feynman's solution of it, from the band masses, the Born charges and the vibrations at Γ", "program": "dft", "known_error": "In our tests on six simple semiconductors and halides, the electrons' coupling lay within 20% of the value that follows from measurements in five (listed by Devreese, arXiv:cond-mat/0004497) and was half of it in CuCl (whose measured phonon we took from memory), and holes, edges of d or f bands and compounds of Pb, Bi or Po weren't tested."}, "notes": ["Masses are in electron masses, at the polar phonons' energy from each band edge, and α is the Fröhlich coupling. The model leaves out short-range forces, which can trap a carrier whatever its α.", "Here k is in the reciprocal vectors of the cell that is given.", "The remaining notes are on the crystal's structure and ground state.", "The gap in r²SCAN is typically 20 to 30% too narrow, by our tests."], "values": {"electron_frohlich_coupling": 4.82, "electron_polaron_binding_meV": 143, "electron_polaron_mass_m_e": 2.0, "hole_frohlich_coupling": null, "hole_polaron_binding_meV": null, "hole_polaron_mass_m_e": null, "mean_longitudinal_polar_phonon_meV": 27}, "structure": {"cell": {"a": 13.704, "c": 8.364}, "sites": [["Cs", "18e", 0.4407, 0, 0.25], ["B", "18e", 0.1056, 0, 0.25], ["O", "18e", 0.2017, 0, 0.25], ["O", "18e", 0.8992, 0, 0.25]], "relaxed_in": "r²SCAN", "starting_structure": "a measured one from the Crystallography Open Database"}, "ground_state": {"method": "r²SCAN", "program": "dft", "energy_above_hull_meV_per_atom": 0, "magnetic_order": "none"}, "notes_on_the_results": {"notes": ["ε∞ is 2.49 and ε₀ is 7.58, and 1/ε∞ − 1/ε₀, as a mean over directions, is 0.268. The longitudinal polar modes that screen most lie between 11 and 175 meV. One mean stands for them only roughly.", "Electrons, at Γ: the conductivity mass is 0.53, and α uses ⟨√m⟩² = 0.53. Summed over the polar modes, α is 4.82, and with a mean phonon of 28 meV the length √(ħ/2mω) is 16.1 Å. The polaron is bound by 143 meV, and its mass is 2.0.", "Holes, at the zone-boundary point k = (0, 1, 0.5): the conductivity mass is 5.0, and α uses ⟨√m⟩² = 4.8, over 2 bands. Summed over the polar modes, α is 14.77, and with a mean phonon of 27 meV the length √(ħ/2mω) is 5.4 Å. The polaron is bound by 704 meV, and its mass is 4100. The bands' mixing, which is left out, would make the polaron heavier. By direction and band, the masses run from about 2.7 to 10 or more, so one mass stands for them only roughly. The polaron's binding and mass are unsure, since so strongly coupled a carrier may well trap itself and hop, which a large polaron's model doesn't describe. None of these numbers for the holes counts as a value, since in r²SCAN another valley at Γ, or a flat stretch of the band, lies within 0.05 eV of their edge, and the model leaves that out."]}, "run_times": {"this_property": ["r²SCAN DFPT Γ-point phonons, permittivity and Born charges with their ground state (24 atoms, 3×3×3 k-mesh, further k-points of its own for the field's response): 44 s on 16 vCPUs (AMD EPYC).", "r²SCAN single point with band energies, 2 runs (24 atoms, 3×3×3 k-mesh, bands at 56 k-points): 12 to 13 s each on 16 vCPUs (AMD EPYC).", "r²SCAN single point with band energies, 2 runs (24 atoms, 3×3×3 k-mesh, bands at 3 k-points): 10 to 11 s each on 4 vCPUs (AMD EPYC).", "Together these used 20 vCPU-minutes."]}}